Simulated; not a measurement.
{"formula": "PbAs2O6", "space_group": "P-31m", "property": "point defect", "of": {"defect": "interstitial H"}, "method": {"name": "HSE06 supercell at one k-point, with the atoms held where r²SCAN left them after a search in PBEsol, and corrected for its size", "program": "VASP 6.6.1, with our DFT code for the band gap and the permittivities, and pydefect 0.10.1 for the correction"}, "notes": ["Charges from +1 to −1 were calculated, in a supercell of 72 atoms whose images lie 9.8 Å apart. There, at one mean-value k-point, away from Γ, VASP relaxed eleven defect structures with PBEsol, and then, with r²SCAN, the best at each charge that the defect held. A relaxation stops, often at its first step in the second functional, once it is predicted to gain under 4 meV more in the first or 8 meV in the second, and that gain is counted. One that runs out of steps may have up to 50 meV left. The size correction (after Kumagai and Oba) uses a static permittivity of 15 to 26 by axis.", "Only its likeliest places were calculated, so a lower one may have been missed. Only the nearest neighbours are listed, so longer bonds may be left out.", "In such a compound of Pb, HSE06's gap may be too wide as well as too narrow, and the levels' depths err with it.", "The remaining notes are on the crystal's structure and ground state.", "The gap in r²SCAN is typically 20 to 30% too narrow, by our tests.", "With spin–orbit coupling a gap in r²SCAN is usually too narrow, so it needn't be nearer the real one than the gap without."], "caution": "Some of these results are doubtful; see the notes after them.", "structure": {"cell": {"a": 4.889, "c": 5.528}, "sites": [["Pb", "1a", 0, 0, 0], ["As", "2d", "1/3", "2/3", 0.5], ["O", "6k", 0.3841, 0, 0.3127]], "relaxed_in": "r²SCAN", "starting_structure": "a calculated one from the Materials Project"}, "values": {"host_band_gap_eV": 3.86, "stable_charges": null, "transition_levels": [{"charges": "+1/-1", "above_valence_band_eV": null, "below_conduction_band_eV": null}]}, "ground_state": {"method": "r²SCAN", "program": "our DFT code", "energy_above_hull_meV_per_atom": 0, "magnetic_order": "none"}, "notes_on_the_results": {"notes": ["VASP then ran HSE06 on four of the defect's structures and on the perfect cell, with the atoms held. Those are the states that were stable in r²SCAN or might become so, and the hybrid hasn't tested any other charge. The valence-band top is the perfect cell's highest level, moved by r²SCAN's step from its k-point to the true top, and the gap of 3.9 eV is HSE06's by our DFT code. These values leave out spin–orbit coupling, which narrows the ground state's gap by 0.17 eV.", "As the Fermi level rises through the gap, the defect's charge seems to go from +1 to −1. (+1/−1) isn't settled: at a charge of 0, the study in r²SCAN, with self-interaction taken out, traps its electron, and the hybrid binds it less than that study does, and by under 0.6 eV if at all, on a structure from that study. Whatever that state's energy, the charges +1 and −1 cross 3.07 eV above the valence-band top and 0.79 eV below the conduction-band bottom, so the donor level is at least that deep. The charge of −1 may not be stable at all, since the state at a charge of 0 may lie lower.", "Counting from the valence-band top, the study from r²SCAN's energies, in the same gap, has (+1/0) at 2.89 eV; (0/−1) at 3.03 eV. That study's energy at a charge of 0 isn't plain r²SCAN's, whose self-interaction tends to spread a carrier. The trapped electron's energy is taken from its orbital, as calculated in the same structure without that carrier. Not all of that study's levels are settled.", "At a charge of +1, it has 1 O at 0.99 Å. At a charge of −1, it has 1 O at 1.00 Å, and one O atom has moved 0.8 Å away from it.", "With self-interaction taken out, the study in r²SCAN traps an electron 0.97 eV from the conduction-band bottom, at a charge of 0. Methods can differ by half an eV or more on such a carrier, even on one structure.", "These further numbers aren't settled. A state at a charge of 0 isn't counted, since a carrier is bound less than in r²SCAN with its self-interaction taken out. If it is counted, then by HSE06's own states, at +1, 0 and −1, the metastable (+1/0) lies 0.43 eV below the conduction-band bottom."], "on_the_method": {"known_error": "This sort of defect wasn't checked systematically, but donors' levels deeper than 0.1 eV were 0.3 eV from measured ones on average, and anion vacancies' 0.5 eV."}}, "run_times": {"this_property": ["Our DFT code, r²SCAN single point (9 atoms, 81 k-points): 6 s on 4 vCPUs (Intel Xeon).", "Our DFT code, HSE06 single point with band energies (9 atoms, 4×4×4 k-mesh, bands at 1 k-point): 9 s on 16 vCPUs (Intel Xeon).", "Our DFT code, r²SCAN single point with band energies (9 atoms, 6×6×6 k-mesh, bands at 4 k-points): 6 s on 4 vCPUs (Intel Xeon).", "Our DFT code, r²SCAN DFPT Γ-point phonons, permittivity and Born charges with their ground state (9 atoms, 81 k-points, further k-points of its own for the field's response): 8 s on 16 vCPUs (AMD EPYC).", "pydefect, finite-size charge corrections, 18 runs: 2 to 4 s each on 4 vCPUs, summing to 58 s.", "Its runs, timed or not, include those on the perfect crystal, and the semilocal search for the defect's structures."]}}